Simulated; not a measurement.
{"formula": "B4C", "space_group": "Cm", "property": "the gap in a hybrid made for molecules, with unscreened exchange at long range", "method": {"name": "a long-range corrected hybrid, starting from the crystal as relaxed in r²SCAN", "program": "dft", "settings": {"hybrid": "LC-wPBE"}, "run_in": "LC-ωPBE", "as_run": ["The DFT code calculated the crystal as relaxed in r²SCAN, with no atom moved, in LC-ωPBE, which has no exact exchange at short range and 100% at long range, on PBE."], "in_general": "CAM-B3LYP (Yanai et al., 2004) and LC-ωPBE (Vydrov and Scuseria, 2006) lack a crystal's screening. Spin–orbit coupling and zero-point motion are left out. Allowing for those, in our tests CAM-B3LYP's gaps were 1 to 3 eV too wide in semiconductors and main-group oxides, and LC-ωPBE's 4 to 5, reaching 5 and 7 with partly filled d shells. CAM-B3LYP was within about 1 eV in alkali halides and alkaline-earth fluorides. The DFT code gives the levels and the moments. Our own scripts find the band edges, taking levels between the k-mesh's points from a like hybrid of shorter range.", "caveats": ["Real boron carbide has mostly B₁₁C icosahedra and C–B–C chains, and is rhombohedral because the C takes different places in different icosahedra. In this ordered monoclinic model it always takes the same."]}, "notes": ["The DFT code calculated the crystal as relaxed in r²SCAN, with no atom moved, in LC-ωPBE, which has no exact exchange at short range and 100% at long range, on PBE."], "structure": {"cell": {"a": 8.753, "b": 5.594, "c": 5.045, "beta": 118.8}, "sites": [["B", "2a", 0, 0, 0], ["B", "2a", 0.1852, 0, 0.6568], ["B", "2a", 0.3834, 0, 0.6312], ["B", "2a", 0.6939, 0, 0.8083], ["B", "4b", 0.0249, 0.1625, 0.324], ["B", "4b", 0.1327, 0.2568, 0.1185], ["B", "4b", 0.2509, 0.2543, 0.5141], ["B", "4b", 0.3566, 0.161, 0.304], ["C", "2a", 0.1965, 0, 0.9944], ["C", "2a", 0.5729, 0, 0.9232], ["C", "2a", 0.8177, 0, 0.701]], "relaxed_in": "r²SCAN", "starting_structure": "a calculated one from the Materials Project"}, "values": {"band_gap_by_LC-ωPBE_in_eV": 8.55}, "notes_on_the_results": {"notes": ["Band gap (LC-ωPBE): 8.55 eV, indirect, from the zone-boundary point k = (1, 0, 0) to the zone-boundary point k = (0.5, 0.5, 0). The least direct gap is 8.78 eV, at the zone-boundary point k = (1, 0, 0). r²SCAN's own gap is 3.22 eV, from the zone-boundary point k = (1, 0, 0) to the zone-boundary point k = (0, 0, 0.5), and its least direct gap is 3.48 eV. Here k is in the reciprocal axes of the conventional cell."]}, "run_times": {"this_calculation": ["LC-ωPBE single point (15 atoms, 60 k-points): 25 s on 16 vCPUs (Intel Xeon).", "The DFT code, double-range-separated hybrid single point with band energies (15 atoms, 60 k-points, bands at 4 k-points): 22 s on 16 vCPUs (Intel Xeon).", "Together these used 13 vCPU-minutes."]}}